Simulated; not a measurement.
{"formula": "YP", "space_group": "Fm-3m", "property": "Seebeck coefficient against doping and temperature", "of": {"carriers": "electrons"}, "method": {"name": "Boltzmann equation at a constant relaxation time, on HSE06's bands with spin–orbit coupling, as our own script fitted them to its levels and r²SCAN's", "program": "The DFT code and BoltzTraP2 26.3.1", "known_error": "In our tests on five undoped semimetals at 300 K, it had the wrong sign in two, and missed the measured coefficients by 8 to 79 μV/K, while it gave another, Fe₂VAl, a false gap of about 1 eV. In later tests with the DFT code on ScAs and WSi₂, whose bands overlap by over 1 eV, it had the right signs, and missed their small coefficients by up to 7 μV/K. Our only test on a doped crystal whose bands overlap by over 0.1 eV in r²SCAN was Cu₃SbSe₄, which is really a semiconductor, and there it missed measured coefficients by up to 370 μV/K."}, "notes": ["BoltzTraP2 interpolated the bands from 413 k-points that symmetry leaves distinct, and misses further points near the edges by about 1 meV.", "Each mass is that of one parabolic band with as many electrons and the same conductivity or Seebeck coefficient. Those are of the electrons alone, and count the undoped crystal's own among them.", "While one sign of carrier conducts, the coefficient depends on how the relaxation time changes with energy, and not on its length. The second set of values has scattering in proportion to the density of states, which in doped crystals missed measurements by more, nearly always falling short, and sometimes had the wrong sign. Among undoped semimetals it had the measured sign in CoSi, NbP, NbAs, TaAs and ScAs, but on r²SCAN's bands not in Fe₂VAl.", "Doping only moves the Fermi level in the static crystal's bands, which is crude at 10²¹ per cm³. Phonon drag and polarons are left out, and whether the crystal can be so doped or so heated isn't calculated."], "caution": "Some of these results are doubtful; see the notes after them.", "values": {"net_doping_per_cm3": [1e+18, 1e+19, 1e+20, 1e+21], "seebeck_coefficient_microvolt_per_K": {"300 K": [-9, -10, -14, -17], "600 K": [-16, -17, -26, -34], "900 K": [-21, -22, -33, -50]}, "seebeck_coefficient_with_scattering_by_density_of_states_microvolt_per_K": {"300 K": [-9, -9, -14, -5], "600 K": [-16, -16, -24, -12], "900 K": [-20, -21, -28, -20]}, "conductivity_over_relaxation_time_1e18_per_ohm_m_s": {"300 K": [39, 39, 41, 110], "600 K": [41, 41, 44, 110], "900 K": [45, 45, 47, 110]}, "undoped_seebeck_coefficient_microvolt_per_K": {"300 K": -9, "600 K": -16, "900 K": -21}, "undoped_seebeck_coefficient_with_scattering_by_density_of_states_microvolt_per_K": {"300 K": -9, "600 K": -16, "900 K": -20}, "undoped_conductivity_over_relaxation_time_1e18_per_ohm_m_s": {"300 K": 38, "600 K": 41, "900 K": 45}, "undoped_carriers_of_each_sign_per_cm3": {"300 K": 1.4e+20, "600 K": 1.6e+20, "900 K": 1.8e+20}, "fermi_level_above_the_conduction_band_bottom_eV": {"300 K": [0.2, 0.2, 0.24, 0.6], "600 K": [0.2, 0.2, 0.24, 0.59], "900 K": [0.2, 0.2, 0.24, 0.58]}, "conductivity_mass_in_electron_masses": {"300 K": [0.18, 0.18, 0.18, 0.26], "600 K": [0.18, 0.19, 0.19, 0.26], "900 K": [0.2, 0.2, 0.2, 0.26]}, "seebeck_mass_in_electron_masses": {"300 K": [0.48, 0.48, 0.49, 0.58], "600 K": [0.49, 0.49, 0.5, 0.58], "900 K": [0.5, 0.5, 0.51, 0.59]}, "highest_power_factor_over_relaxation_time_1e10_W_per_m_K2_s": {"300 K": 3.5, "600 K": 13, "900 K": 27}, "doping_at_that_power_factor_per_cm3": {"300 K": 7e+20, "600 K": 8e+20, "900 K": 1e+21}, "seebeck_coefficient_at_that_power_factor_microvolt_per_K": {"300 K": -21, "600 K": -37, "900 K": -50}, "overlap_of_these_bands_eV": 0.43}, "structure": {"cell": {"a": 5.683}, "sites": [["Y", "4a", 0, 0, 0], ["P", "4b", 0.5, 0.5, 0.5]], "relaxed_in": "r²SCAN", "starting_structure": "a measured one from the Crystallography Open Database"}, "ground_state": {"method": "r²SCAN", "program": "dft", "energy_above_hull_meV_per_atom": 0, "magnetic_order": "none"}, "notes_on_the_results": {"notes": ["The bands are r²SCAN's, corrected by a fit to HSE06's own levels at 58 k-points. Near the edges the fit misses a point that is left out of it by about 1 meV, on average.", "The bands have an overlap of 0.43 eV, against an overlap of 0.56 eV in r²SCAN with spin–orbit coupling. A narrow gap or an overlap can change much with the method, and these results with it.", "Within 0.3 eV of their bottom, the conduction bands have minima at X (3 valleys). Valleys with a barrier of under 15 meV between them count as one.", "If the real crystal has a gap, even HSE06 may leave it too narrow or closed, since the structure was relaxed without one, which can move the bonds that set it.", "The undoped crystal's own electrons and holes change the coefficient by 10 μV/K or more up to 10²⁰ per cm³ at 300 K, up to 10²⁰ at 600 K and up to 10²⁰ at 900 K, and the second set's often at heavier doping and lower temperature too. Those values hang on the overlap, and on giving electrons and holes the same relaxation time.", "The undoped values hang on the overlap, and the coefficient above all on the assumption that electrons and holes have the same relaxation time.", "The highest power factor is sought among the dopings of 10¹⁷ to 10²¹ per cm³ that give the coefficient the carriers' own sign, and leave the Fermi level within 0.5 eV of the overlap. At 900 K it is still rising at one of those limits. At 300, 600 and 900 K its coefficient is under 100 μV/K in size, so the carriers' own conduction of heat would leave a poor thermoelectric."]}, "run_times": {"this_property": ["r²SCAN+SOC single point with band energies, 6 runs (2 atoms, 10×10×10 k-mesh): from 5 s (bands at 46 k-points) to 13 s (bands at 239 k-points) on 4 vCPUs (AMD EPYC), summing to 47 s.", "Gaussian-process model of a hybrid's correction to the bands, 3 runs: 2 s each on 4 vCPUs (AMD EPYC), summing to 6 s.", "HSE06+SOC single point with band energies, 2 runs (2 atoms, 5×5×5 k-mesh, light settings): 60 s (bands at 20 k-points) and 78 s (bands at 28 k-points) on 16 vCPUs (AMD EPYC).", "BoltzTraP2, band interpolation and Boltzmann transport (2 atoms, 4 bands, 413 irreducible k-points): 28 s on 4 vCPUs (AMD EPYC).", "BoltzTraP2, band interpolation and search for valleys (2 atoms, 4 bands, 413 irreducible k-points): 48 s on 4 vCPUs (AMD EPYC).", "Together these used 45 vCPU-minutes."]}}